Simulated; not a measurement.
{"formula": "Mn0.5Pd0.5NiAs", "space_group": "P-62m", "property": "random alloy", "of": {"alloy": "Mn1-xPdxNiAs", "x": 0.5}, "method": {"name": "r²SCAN on a special quasirandom cell of 54 atoms, at 0 K and without the entropy of mixing", "program": "The DFT code, and icet 4.0 for the arrangement", "known_error": "We have no test on such alloys, and in our tests on eight alloys of two metals, the mixing energy missed the measured or fitted one by 17 meV per atom on average, and by 48 in Cu–Au."}, "notes": ["The cell's spins were started in the antiferromagnetic order that was found for MnNiAs. No other start was tried, so a lower state may exist, and a real alloy's spins may be disordered. The mixing energy is taken from each end member's own lowest state, which for NiPdAs has no moments.", "In our tests on metals, r²SCAN made strong magnets' moments 14% too large on average, and gave moments to many that have no magnetic order, which can also shift a mixing energy.", "Without a U, r²SCAN's gap in a compound with moments on an open d shell can be several times too narrow, or missing."], "structure": {"cell": {"a": 6.14, "c": 3.77}, "sites": [[{"Mn": 0.5, "Pd": 0.5}, "3f", 0.4149, 0, 0], ["Ni", "3g", 0.7528, 0, 0.5], ["As", "1a", 0, 0, 0], ["As", "2d", "1/3", "2/3", 0.5]], "relaxed_in": "r²SCAN", "starting_structure": "one between the relaxed MnNiAs and NiPdAs, both begun in the structure of MnNiAs, which is a calculated one from the Materials Project"}, "values": {"mixing_energy_meV_per_atom": 7.8, "interaction_parameter_eV_per_shared_site": 0.093, "formation_energy_eV_per_atom": -0.345, "net_spin_moment_μB_per_atom": null, "mean_sizes_of_spin_moments_in_atomic_spheres_μB": {"Mn": 3.72, "Ni": 0.07}, "density_g_per_cm3": 8.67, "volume_Å3_per_atom": 13.67, "volume_above_vegards_law_percent": -0.4}, "ground_state": {"method": "r²SCAN", "program": "dft", "energy_above_hull_meV_per_atom": 47}, "notes_on_the_results": {"notes": ["Among measured and predicted phases the hull is of Ni11As8 (P4_12_12), Mn4Ni3As4 (P-43m), NiPd2As2 (Ibam) and MnPd (P4/mmm), and lies 39 meV per atom below the end members in this structure, from which the mixing energy is taken.", "The mixing energy takes the end members on the cell's own k-points, and would be 8.0 meV per atom with them on their usual meshes. In our tests on small cells of metals, the k-points left errors of up to 4 meV per atom in the mixing energy.", "The cell's net moment of 0.06 μB per atom doesn't count as a value, since it depends on how this one arrangement shares the atoms between the two directions of spin.", "The structure is the supercell's average, in MnNiAs's symmetry, and the atoms lie up to 0.08 Å from its sites. A learned potential took the relaxation's first steps, and DFT finished it.", "The formation energy is relative to antiferromagnetic δ-Mn (lower in r²SCAN than its usual form), fcc Pd (ferromagnetic in r²SCAN, unlike the real metal; the moments lower that metal by about 10 meV per Pd atom), ferromagnetic fcc Ni and black As (not its usual form)."]}, "run_times": {"this_property": ["r²SCAN single point, 12 runs (spin-polarised): from 20 s (9 atoms, 96 k-points) to 2.5 min (18 atoms, 352 k-points) on 4 vCPUs, summing to 12 min.", "r²SCAN single point, 3 runs (18 atoms, spin-polarised, light settings): from 36 s (264 k-points) to 41 s (288 k-points) on 16 vCPUs, summing to 1.9 min.", "r²SCAN single point (18 atoms, 264 k-points, spin-polarised, light settings): 4 s on one H100 GPU.", "r²SCAN relaxation (9 atoms, 360 k-points, spin-polarised, 6 steps): 86 s on 4 vCPUs (Intel Xeon Platinum 8259CL).", "r²SCAN relaxation (18 atoms, 150 k-points, spin-polarised, 5 steps): 5 s on one H100 GPU.", "r²SCAN relaxation (18 atoms, 144 k-points, spin-polarised, 6 steps): 96 s on 16 vCPUs (Intel Xeon).", "r²SCAN single point with band energies (18 atoms, 352 k-points, bands at 179 k-points, spin-polarised): 3.6 min on 16 vCPUs (Intel Xeon).", "The learned potential PET-OMat, first guess at the structure, which DFT may not use (9 atoms): 7 s on 4 vCPUs (Intel Xeon).", "r²SCAN single point, 9 runs (9 atoms): from 19 s (96 k-points, spin-polarised) to 47 s (539 k-points, spin-polarised, light settings) on 4 vCPUs (Intel Xeon), summing to 4.9 min.", "r²SCAN single point, 8 runs: from 9 s (9 atoms, 539 k-points, spin-polarised, light settings) to 6.3 min (54 atoms, 140 k-points, spin-polarised) on 16 vCPUs, summing to 11 min.", "r²SCAN relaxation (9 atoms, 360 k-points, 8 steps): 43 s on 4 vCPUs (Intel Xeon).", "r²SCAN relaxation (54 atoms, 60 k-points, spin-polarised, 5 steps): 7.0 min on 16 vCPUs (AMD EPYC).", "r²SCAN single point with band energies (9 atoms, 539 k-points, bands at 180 k-points): 24 s on 16 vCPUs (Intel Xeon).", "The learned potential PET-OMat, relaxations of the shaken end members, with the choice of their supercell (54 atoms): 26 s on 4 vCPUs (Intel Xeon).", "icet and the learned potential PET-OMat, search for a special quasirandom structure, and its relaxation to start DFT from (54 atoms): 31 s on 4 vCPUs (Intel Xeon).", "Together these used 8.1 vCPU-hours and 9 s of an H100.", "Its runs, timed or not, include those on its pure end members."]}}